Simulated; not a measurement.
{"subject": "Diffusion of one Ga adatom on Ag(110)", "series": ["Adatoms on Ag(110), in which the adatom changes", "Ga adatoms on metals' fcc (110) faces, in which the substrate's metal changes"], "substrate": "The cell has Ag₈₄ and one adatom, in 11.53 × 12.23 Å at 90°, and is 24.1 Å high. It was cut from the fcc crystal (a = 4.077 Å in r²SCAN+rVV10), with close-packed rows along x, and its lowest 36 atoms are held. The clean slab was relaxed in each semilocal method, also from one random shake, which found nothing lower by over 0.02 eV. No other reconstruction was tried, whatever the real face does.", "method": {"r²SCAN+rVV10": "Plane-wave PAW in the DFT code, with a cutoff of 450 eV (the middle of a smooth one), 3 × 3 k-points centred on Γ, Gaussian smearing of 0.15 eV extrapolated to zero, and a dipole correction. Sites and saddles were run without spin, unless a test of each found a lower magnetic state. Each site and saddle is converged to 0.03 eV/Å on DFT's own forces, and each saddle's DFT curvature along its path is negative or nearly zero, unless a doubt says otherwise. Forces had an SCF tolerance of 1e-6 eV an atom, which is looser than the default. Each energy had the default, and the program's search for lower electronic states.", "PBEsol": "Converged in the same way at its own lattice constant (-0.6%), with a cutoff of 420 eV. Its points began at r²SCAN+rVV10's, and it had no search of its own for other sites or paths.", "RPBE": "Converged in the same way at its own lattice constant (+3.3%), with a cutoff of 420 eV. Its points began at r²SCAN+rVV10's, and it had no search of its own for other sites or paths.", "search": "The learned potential PET-MAD-S v1.6.0, corrected to this case's 19 r²SCAN+rVV10 points, proposed the structures. From 7 unlike places it found 1 site and traced 2 paths between sites, and 2 exchanges with one surface atom, of which DFT followed the lowest if it came within about 0.6 eV of the hops. Every energy here is DFT's, but which sites a saddle joins, and the stability of each point in other directions, rest on that corrected potential.", "left_out": "The energies have no zero-point or thermal part, and no spin–orbit coupling. The cell is neutral, and the surface has no defects but those named."}, "known_errors": ["Against 87 measured barriers on flat faces, mostly of metals, r²SCAN+rVV10's median error is 26% (0.08 eV), more often too high than too low, which misses our mark of 20%. Between cases that share an adatom or a substrate and differ by over 0.1 eV, it has the right order in 169 of 186 pairs, with a mean error of 47% of the mean difference. The measurements have errors too, and those of different laboratories sometimes differ severalfold. On the 67 that all three have, the median errors are 25% in r²SCAN+rVV10, 26% in PBEsol and 19% in RPBE.", "Against 26 measured adsorption energies of metal atoms, nearly all on metals, r²SCAN+rVV10's median error is 26% (0.53 eV; always guessing the measured median gives 15%), and it binds too strongly in 21. That misses our mark of 10%.", "A harder search from other starts, begun on another potential, was made for 24 random cases of this sort. It changed none of 31 barriers by over 0.03 eV, and 2 more had a value in only one of the searches. Rearranged structures are only met by chance, and it met one over 0.1 eV below the usual search's lowest in 1 of those cases. In one its lowest site was 1.6 eV (20%) higher.", "In 15 random cases on flat metals, two more layers with a finer k-mesh and more vacuum changed barriers by a mean of 0.01 eV (2% of their mean size) and at most 0.03 eV, and adsorption energies by a mean of 0.04 eV (1% or less of their mean size) and at most 0.14 eV. In 1 case the larger cell gave no barrier. In one more the two cells' lowest sites were unlike structures, 2.8 eV apart.", "In 11 random cases on flat metals, a wider cell changed barriers by a mean of 0.01 eV (3% of their mean size) and at most 0.07 eV, and adsorption energies by a mean of 0.04 eV (1% of their mean size) and at most 0.11 eV. In one more the two cells' lowest sites were unlike structures, 1.1 eV apart."], "meanings": "An adsorption energy is from the clean slab and the free atom, and is negative where the atom binds. A barrier for hopping is the highest saddle on the lowest route that was found from the adatom's lowest site to a copy of it, less that site's energy. A structure counts as rearranged, and not as a site, if an atom of the slab has left its place, or if the adatom lies over 2 Å below where it would touch the slab from above (by covalent radii). In an exchange the adatom takes a surface atom's place, and that atom becomes the adatom. Its barrier also counts from the lowest site.", "energies_eV": {"barrier for hopping, in the easiest direction": {"r²SCAN+rVV10": 0.196, "PBEsol": 0.216, "RPBE": 0.141}, "barrier for hopping, in any other direction": {"r²SCAN+rVV10": 0.763, "PBEsol": 0.787, "RPBE": 0.547}, "barrier for exchange with a surface atom": {"r²SCAN+rVV10": 0.217, "PBEsol": 0.244, "RPBE": 0.16}, "adsorption energy": {"r²SCAN+rVV10": -3.101, "PBEsol": -3.251, "RPBE": -2.277}}, "agreement_between_methods": ["The barrier for hopping spans 0.075 eV among these 3 methods, or 41% of their mean size.", "The adsorption energy spans 0.974 eV among these 3 methods, or 34% of their mean size.", "Of the easiest hop and exchange, the easiest hop is lower in r²SCAN+rVV10 and PBEsol, while the two lie within 0.02 eV in RPBE.", "They agree on the sign of each energy that more than one of them gives."], "rates_per_second": {"about": "At 25, 100, 250 and 400 °C, for crossing one copy of that saddle from the site that its barrier counts from, by transition-state theory with no tunnelling or recrossing. Every method takes r²SCAN+rVV10's prefactors, which treat the adatom alone, on a held slab, as a quantum harmonic oscillator. The prefactors haven't been checked against measurements, and an error of 0.1 eV in a barrier changes a rate 49-fold at 25 °C and 5.6-fold at 400 °C.", "hopping, in the easiest direction": {"prefactor": "1.8e12, 1.8e12, 1.8e12, 1.8e12 (from vibrations of 2.1, 3.4 and 3.6 THz at the site, and 3.1 and 4.7 THz across the saddle)", "note": "The barrier is under 3 kT from 400 °C in RPBE. The motion is then no longer by separate hops, and the rate is only a scale.", "r²SCAN+rVV10": "8.6e8, 4.0e9, 2.3e10, 6.0e10", "PBEsol": "3.9e8, 2.1e9, 1.5e10, 4.3e10", "RPBE": "7.3e9, 2.2e10, 7.8e10, 1.6e11", "fastest_over_slowest": "19, 10, 5.3, 3.6"}, "hopping, in any other direction": {"prefactor": "2.3e12, 2.3e12, 2.3e12, 2.3e12 (from vibrations of 2.1, 3.4 and 3.6 THz at the site, and 2.8 and 4.1 THz across the saddle)", "r²SCAN+rVV10": "2.9e-1, 1.1e2, 1.0e5, 4.4e6", "PBEsol": "1.1e-1, 5.4e1, 6.0e4, 2.9e6", "RPBE": "1.3e3, 9.4e4, 1.2e7, 1.8e8", "fastest_over_slowest": "1.1e4, 1.7e3, 2.1e2, 63"}, "exchange with a surface atom": {"prefactor": "1.8e12, 1.8e12, 1.8e12, 1.8e12 (assumed to be that for hopping in the easiest direction, so these rates may be tenfold off or more)", "note": "The barrier is under 3 kT from 400 °C in RPBE. The motion is then no longer by separate hops, and the rate is only a scale.", "r²SCAN+rVV10": "3.8e8, 2.1e9, 1.4e10, 4.2e10", "PBEsol": "1.3e8, 9.0e8, 7.9e9, 2.6e10", "RPBE": "3.5e9, 1.2e10, 5.1e10, 1.1e11", "fastest_over_slowest": "26, 14, 6.4, 4.3"}}, "routes_in_r²SCAN+rVV10": {"barrier for hopping, in the easiest direction": "The route runs along the close-packed rows. On the corrected potential the route has 1 move, of 2.9 Å, and advances by (-2.9, 0.0) Å.", "barrier for hopping, in any other direction": "The route runs across the close-packed rows. On the corrected potential the route has 1 move, of 4.1 Å, and advances by (0.0, 4.1) Å.", "barrier for exchange with a surface atom": "On the corrected potential the Ag atom that is pushed out ends 4.7 Å from where the adatom was, across the close-packed rows."}, "sites_and_saddles_in_r²SCAN+rVV10": {"lowest site": {"place": "a hollow of the trough", "nearest_neighbours_A": "1 Ag at 2.65, 4 Ag at 2.71", "height_over_the_clean_slab's_outermost_atom_A": 1.15, "most_displaced_atom_of_the_slab": "Ag, by 0.18 Å", "adatom's_Bader_charge_e": 0.24, "adatom's_Hirshfeld_moment_muB": 0.0, "change_in_the_work_function_eV": 0.09, "atoms_around_the_adatom_A": "Ga 0.00 0.00 0.00; Ag 0.00 0.00 -2.65; Ag -1.43 2.01 -1.10; Ag -1.44 -2.01 -1.10; Ag 1.43 -2.01 -1.10; Ag 1.43 2.01 -1.10; Ag 2.89 0.00 -2.48; Ag -2.89 0.00 -2.48"}, "saddle of the hop in the easiest direction": {"energy_over_the_lowest_site_eV": 0.196, "place": "a long bridge, in the trough", "nearest_neighbours_A": "2 Ag at 2.51, 2 Ag at 2.85", "height_over_the_clean_slab's_outermost_atom_A": 1.16, "most_displaced_atom_of_the_slab": "Ag, by 0.23 Å", "adatom's_Bader_charge_e": 0.28, "adatom's_Hirshfeld_moment_muB": 0.0, "change_in_the_work_function_eV": 0.06, "adatom's_rough_share_of_the_motion_along_the_path": 0.94, "atoms_around_the_adatom_A": "Ga 0.00 0.00 0.00; Ag 0.00 -2.26 -1.10; Ag 0.00 2.26 -1.10; Ag 1.43 0.00 -2.47; Ag -1.44 0.00 -2.47; Ag 2.86 2.05 -1.14; Ag 2.86 -2.05 -1.14; Ag -2.86 2.05 -1.14; Ag -2.86 -2.05 -1.14"}, "saddle of the hop in another direction": {"energy_over_the_lowest_site_eV": 0.763, "place": "a short bridge, on a row", "nearest_neighbours_A": "1 Ag at 2.52, 1 Ag at 2.53", "height_over_the_clean_slab's_outermost_atom_A": 1.99, "most_displaced_atom_of_the_slab": "Ag, by 0.09 Å", "adatom's_Bader_charge_e": 0.35, "adatom's_Hirshfeld_moment_muB": 0.0, "change_in_the_work_function_eV": -0.07, "adatom's_rough_share_of_the_motion_along_the_path": 0.98, "atoms_around_the_adatom_A": "Ga 0.00 0.00 0.00; Ag -1.51 -0.01 -2.02; Ag 1.53 -0.01 -2.01; Ag 0.01 2.02 -3.31; Ag 0.01 -2.03 -3.31; Ag -1.43 4.06 -1.98; Ag 1.45 4.06 -1.98; Ag -1.43 -4.07 -1.98; Ag 1.45 -4.07 -1.98; Ag -4.33 -0.01 -1.98; Ag 4.35 -0.01 -1.98"}, "saddle of the exchange": {"energy_over_the_lowest_site_eV": 0.217, "nearest_neighbours_A": "1 Ag at 2.52, 1 Ag at 2.62, 1 Ag at 2.63, 1 Ag at 2.87, 1 Ag at 2.92", "height_over_the_clean_slab's_outermost_atom_A": 0.91, "most_displaced_atom_of_the_slab": "Ag, by 0.90 Å", "adatom's_Bader_charge_e": 0.27, "adatom's_Hirshfeld_moment_muB": 0.0, "change_in_the_work_function_eV": 0.05, "adatom's_rough_share_of_the_motion_along_the_path": 0.45, "atoms_around_the_adatom_A": "Ga 0.00 0.00 0.00; Ag -0.57 -2.41 -0.44; Ag 0.99 0.44 -2.38; Ag -0.50 2.43 -0.87; Ag 2.22 -1.60 -0.86; Ag -1.91 0.34 -2.18; Ag 2.37 2.40 -0.90; Ag -3.34 -1.70 -0.88; Ag -0.49 -1.66 -3.66"}, "end of the exchange": {"nearest_neighbours_A": "1 Ag at 2.64, 1 Ag at 2.70, 1 Ag at 2.72, 1 Ag at 2.77, 1 Ag at 2.81, 1 Ag at 2.82, 1 Ag at 2.88, 1 Ag at 2.99", "height_over_the_clean_slab's_outermost_atom_A": -0.08, "most_displaced_atom_of_the_slab": "Ag, by 2.51 Å, with its neighbours 1 Ga at 2.64, 1 Ag at 2.68, 1 Ag at 2.77, 1 Ag at 2.81, 1 Ag at 2.93 Å", "place": "in the place of the atom that it pushed out", "adatom's_Bader_charge_e": 0.26, "adatom's_Hirshfeld_moment_muB": 0.0, "change_in_the_work_function_eV": -0.06, "atoms_around_the_adatom_A": "Ga 0.00 0.00 0.00; Ag -1.17 -2.02 1.24; Ag 1.40 1.94 -1.24; Ag -1.46 1.93 -1.24; Ag -0.03 -0.10 -2.77; Ag 2.81 -0.10 0.09; Ag 1.38 -2.14 -1.21; Ag -2.88 -0.10 0.10; Ag -1.48 -2.17 -1.42; Ag 2.86 -0.11 -2.74; Ag -0.03 4.00 0.07; Ag -2.92 -0.09 -2.76"}}, "clean_surface": {"work_function_eV": {"r²SCAN+rVV10": 4.19, "PBEsol": 4.29, "RPBE": 3.98}, "top_layer's_d_band_centre_from_the_Fermi_level_eV": {"r²SCAN+rVV10": {"Ag": -4.32}}}, "free_atom": {"moment_muB": {"r²SCAN+rVV10": 1.0, "PBEsol": 1.0, "RPBE": 1.0}}, "run_times": ["r²SCAN+rVV10 relaxation of a bulk metal in the DFT code (1 atoms): 8 s on 8 vCPUs (AMD EPYC).", "r²SCAN+rVV10 relaxation of a clean slab (84 atoms): 518 s on 16 vCPUs (AMD EPYC).", "search for sites and paths on the learned potential PET-MAD-S v1.6.0 (85 atoms): 142 s on 8 vCPUs (Intel Xeon).", "r²SCAN+rVV10 single points that steer the search in the DFT code, 3 runs (85 atoms): 12 to 25 s each on one H100.", "search for sites and paths on the learned potential PET-MAD-S v1.6.0, corrected to the DFT points so far, 2 runs (85 atoms): 368 to 404 s each on 8 vCPUs (AMD EPYC).", "r²SCAN+rVV10 points that settle a minimum, and its search for lower states, in the DFT code, 2 runs (85 atoms): 38 to 42 s each on one H100.", "r²SCAN+rVV10 points that settle a saddle, and its search for lower states, in the DFT code, 4 runs (85 atoms): 45 to 64 s each on one H100.", "r²SCAN+rVV10 single point of a clean slab, with the search for lower states, in the DFT code (84 atoms): 584 s on 16 vCPUs (AMD EPYC).", "r²SCAN+rVV10 states of a free atom in the DFT code (1 atoms): 423 s on 8 vCPUs (Intel Xeon).", "r²SCAN+rVV10 single points for the adatom's vibrations in the DFT code, 3 runs (85 atoms): 23 to 24 s each on one H100.", "PBEsol relaxation of a bulk metal in the DFT code (1 atoms): 8 s on 8 vCPUs (AMD EPYC).", "PBEsol relaxation of a clean slab, 2 runs (84 atoms): 24 to 316 s each on 16 vCPUs (AMD EPYC).", "PBEsol single point of a clean slab, with the search for lower states, in the DFT code (84 atoms): 492 s on 16 vCPUs (AMD EPYC).", "PBEsol states of a free atom in the DFT code (1 atoms): 41 s on 8 vCPUs (AMD EPYC).", "PBEsol points that settle a minimum, and its search for lower states, in the DFT code (85 atoms): 31 s on one H100.", "PBEsol points that settle a saddle, and its search for lower states, in the DFT code, 4 runs (85 atoms): 32 to 41 s each on one H100.", "RPBE relaxation of a bulk metal in the DFT code (1 atoms): 8 s on 8 vCPUs (AMD EPYC).", "RPBE relaxation of a clean slab, 2 runs (84 atoms): 24 to 328 s each on 16 vCPUs (AMD EPYC).", "RPBE single point of a clean slab, with the search for lower states, in the DFT code (84 atoms): 362 s on 16 vCPUs (AMD EPYC).", "RPBE states of a free atom in the DFT code (1 atoms): 42 s on 8 vCPUs (AMD EPYC).", "RPBE points that settle a minimum, and its search for lower states, in the DFT code (85 atoms): 31 s on one H100.", "RPBE points that settle a saddle, and its search for lower states, in the DFT code, 4 runs (85 atoms): 31 to 56 s each on one H100."]}